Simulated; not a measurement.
{"material": "amorphous Ge₃₀P₁₀Se₆₀", "nominal_atomic_percent": {"Ge": 30.0, "P": 10.0, "Se": 60.0}, "how_its_cells_were_made": "A learned potential (a NEP) cooled 6 melts of about 100 atoms (starting temperature 1200 K) at 0.7 K/ps, under 0.3 GPa, and another, PET-MAD, annealed them. VASP, in r²SCAN+rVV10 without spin, then relaxed each glass's atoms and volume at 0 K. The melts were cooled under a load, which was chosen to bring six trial glasses near their measured densities. So fast a quench leaves more disorder than a real glass has, and the composition may really crystallise or unmix.", "cell": "Number 4 of 6. One cell's values scatter about the glass's.", "atoms_in_the_cell": {"Ge": 30, "P": 10, "Se": 60}, "structure": {"method": "A learned potential's quench, last relaxed in r²SCAN+rVV10 by our DFT code.", "cubic_cell_side_angstrom": 14.38, "positions_angstrom": {"Ge": [[5.32, 0.23, 2.57], [9.26, 4.84, 6.97], [8.77, 13.97, 0.63], [12.96, 6.54, 1.44], [13.12, 14.16, 11.28], [14.27, 8.6, 3.4], [12.84, 4.88, 5.84], [1.23, 13.33, 4.24], [11.07, 9.95, 3.88], [0.99, 1.61, 10.5], [13.94, 3.81, 13.37], [6.76, 4.36, 9.17], [6.33, 11.39, 3.4], [8.15, 7.89, 8.31], [4.05, 2.99, 1.92], [14.02, 9.71, 9.95], [4.65, 6.38, 6.92], [2.74, 10.93, 3.19], [9.66, 13.22, 11.35], [12.11, 7.34, 8.14], [10.85, 1.68, 13.16], [6.15, 7.82, 3.67], [3.78, 3.21, 8.23], [5.61, 6.21, 0.45], [9.08, 12.99, 4.89], [3.11, 10.4, 10.28], [9.1, 6.73, 1.49], [10.38, 2.31, 5.35], [13.81, 1.57, 4.89], [6.48, 11.08, 10.68]], "P": [[4.17, 8.32, 9.74], [1.32, 1.22, 3.45], [6.64, 8.39, 12.24], [6.93, 5.9, 7.41], [8.93, 7.79, 12.37], [0.79, 8.97, 12.72], [6.34, 8.77, 10.06], [9.54, 12.72, 2.57], [0.99, 1.1, 1.24], [9.43, 5.99, 9.26]], "Se": [[0.9, 12.11, 2.23], [5.51, 2.47, 6.73], [11.23, 3.33, 7.36], [11.97, 2.19, 3.58], [8.31, 4.85, 10.88], [2.56, 1.26, 8.76], [9.47, 9.51, 11.17], [6.66, 13.41, 4.66], [4.01, 8.67, 7.5], [2.94, 12.09, 5.27], [5.54, 8.36, 1.43], [4.56, 12.22, 9.92], [8.31, 10.84, 2.19], [11.66, 3.85, 12.76], [2.76, 2.81, 4.0], [14.34, 6.19, 3.36], [4.65, 4.16, 10.2], [8.69, 3.63, 4.57], [11.42, 6.39, 10.23], [9.69, 10.97, 5.83], [4.57, 11.55, 1.81], [7.26, 2.2, 8.28], [10.97, 5.39, 2.08], [1.32, 10.94, 8.83], [9.59, 1.8, 0.78], [5.79, 9.76, 5.02], [12.21, 9.7, 8.46], [5.01, 6.88, 12.6], [13.78, 13.69, 5.65], [4.68, 6.18, 4.5], [10.41, 7.06, 6.48], [6.35, 10.5, 13.03], [14.08, 6.3, 7.53], [8.07, 12.57, 9.72], [0.15, 3.1, 6.47], [11.7, 12.53, 10.3], [3.14, 1.19, 0.54], [12.98, 8.91, 1.39], [0.24, 3.25, 1.22], [9.46, 1.19, 11.29], [9.57, 12.28, 13.5], [7.68, 5.09, 0.52], [0.69, 7.72, 10.75], [2.26, 8.65, 3.2], [12.63, 0.22, 13.56], [13.3, 9.81, 5.11], [13.1, 1.64, 9.83], [6.24, 2.56, 2.52], [14.07, 6.15, 13.74], [3.56, 5.06, 0.88], [2.7, 4.89, 6.99], [1.42, 3.5, 11.9], [8.49, 7.39, 3.7], [9.55, 8.58, 0.05], [1.07, 13.81, 11.47], [13.48, 10.43, 12.15], [10.07, 0.16, 6.33], [11.62, 12.15, 2.51], [2.69, 10.23, 12.6], [6.45, 13.79, 0.5]]}}, "density": {"method": "The volume that VASP's r²SCAN+rVV10 gave after the learned potential's quench.", "known_error": "It was about 4% under the measured density in 32 chalcogenide glasses and films.", "g_per_cm3": 4.04}, "thermal_conductivity": {"method": "Calculated by the harmonic theory of Allen and Feldman, in r²SCAN+rVV10 without spin, by our plane-wave PAW DFT code. That relaxed the cell's atoms again at its volume, to 0.003 eV/Å, and found its force constants by perturbation theory, at 300 eV and Γ. They were interpolated to 4×4×4 wavevectors. The long-ranged forces of the Born charges are left out in this cell, and the levels there are smeared by 0.05 eV. A mode's diffusivity sums its couplings to the others by the heat flux, and we gave that sum's delta function a Gaussian's standard deviation of 0.44 meV, which is four spacings of the lower half of the modes. The modes have Bose–Einstein statistics, and the structure is frozen at every temperature. Anharmonicity, the long free paths of sound waves, any electrons' heat and a film's interfaces are left out.", "known_error": "It usually reads low, and it failed its check on changes. For about 35 chalcogenide glasses and films at room temperature, it gave a median of about 0.75 of the measured value, and 0.6 to 1.15 for eight in ten. Most bulk selenides read about 0.7, as did Ge₂Sb₂Te₅, the best-measured film, while one laboratory's films and two Te-rich glasses mostly read high. It followed the changes among bulk Ge–Ga–Se glasses, but among like tellurides it did worse than assuming none. Other temperatures are unchecked, and many such glasses soften or crystallise below 600 K.", "at_300_k_w_per_m_k": 0.152, "along_x_y_and_z_at_300_k_w_per_m_k": [0.195, 0.158, 0.104], "by_temperature_w_per_m_k": {"100 K": 0.136, "150 K": 0.145, "200 K": 0.149, "250 K": 0.151, "300 K": 0.152, "400 K": 0.154, "500 K": 0.154, "600 K": 0.154}, "notes_on_the_results": {"cautions": ["Its response to a field was very uneven, or off by over 10% by the program's estimate, so it was run again without the field."]}}, "run_times": ["r²SCAN+rVV10 relaxation, perturbation theory with a field and Allen–Feldman sums in our DFT code (100 atoms): 970 s on 16 vCPUs (AMD EPYC).", "r²SCAN+rVV10 relaxation, perturbation theory and Allen–Feldman sums in our DFT code (100 atoms): 821 s on 16 vCPUs (AMD EPYC)."]}